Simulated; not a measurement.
{"material": "amorphous Hf₀.₇Ta₀.₃O₁.₈₄N₀.₂ on GaN", "family": "amorphous insulators on GaN and silicon carbide", "design": {"channel": "GaN", "host": "Hf", "guest": "Ta", "share": 0.3, "nitrogen": 0.1}, "what": "one cell of amorphous Hf₀.₇Ta₀.₃O₁.₈₄N₀.₂", "formula": "Hf23Ta10N6O62", "method": "Quenched from the melt with the learned potential PET-MAD, which also gave the vibrations, and relaxed with its cell in r²SCAN (our DFT code). The gap with vibrations is from one snapshot, so its difference from the gap at rest is noisy. A gap is at Γ. It passes over one filled level for every 20 anions, and up to as many empty ones that are spread over fewer than ten atoms. The optical permittivity is from r²SCAN in VASP.", "check_against_measurements": {"summary": "Barriers for holes were compared with 18 photoemission values from three groups, mostly of simple oxides on GaN. A change of insulator within one group's values was 0.63 eV off, against 1.03 eV for predicting no change, but among the metal oxides alone it was hardly better than predicting no change. Barriers for electrons failed the same check (1.6 eV off, no better than no change), and oxynitrides, the interface's own dipole and the other properties are unchecked.", "properties": {"barrier for holes": {"bar": "missed, with an error in a change of 0.63 eV, where 0.5 was allowed and predicting no change gives 1.03", "least_change_taken_as_resolved": "0.65 eV"}}, "failed": {"barrier for electrons": "an error in a change of 1.63 eV, against a bar of 0.50 and 1.60 for predicting no change"}}, "known_limit": "Against 12 measured cases on GaN and SiC, ten of this method's conduction edges were within about 0.8 eV, as often high as low. MgO's was about 3 eV too low, and that of an oxide of Al and Ti 1.5 eV too high. So a change in the barrier for electrons between insulators was no better than predicting none.", "caveats": ["By our own rule, a cell is partly crystallised if its cations' strongest Bragg peak is over half a perfect crystal's. Glassy ones have 0.15 to 0.4 of it, and some lie between.", "The hybrid's gaps of these glasses can miss those of real films by about 2 eV either way. Silica's is 9.9 eV against a measured 8.9 (Afanas'ev and Stesmans, 2000), and MgO's barriers on GaN are 2.3 eV for holes and 0.1 for electrons, against a measured 1.2 and 2.8 (Supardan and colleagues, 2019)."], "quench_ps": 14.1, "partly_crystallised": false, "density_g_cm3": 8.359, "optical_permittivity_zz": 4.259, "gap_ev": {"r2scan": 3.749, "hse06": 4.702, "dielectric_dependent_pbe0": 5.333, "dielectric_dependent_pbe0_with_vibrations": 5.433}, "cations": {"Hf": {"anions_around": 6.0, "median_bond_angstrom": 2.109}, "Ta": {"anions_around": 5.8, "median_bond_angstrom": 1.987}}, "largest_force_left_ev_angstrom": 0.05, "structure_from_learned_potential": {"lattice_angstrom": [[11.168, 0.0, 0.0], [0.0, 11.168, 0.0], [0.0, 0.0, 11.168]], "sites_fractional": [["Hf", 0.447, 0.1061, 0.6561], ["Ta", 0.1686, 0.5322, 0.1516], ["Hf", 0.5782, 0.4353, 0.866], ["O", 0.7951, 0.2718, 0.6984], ["Ta", 0.6721, 0.322, 0.5633], ["O", 0.2282, 0.6025, 0.7718], ["O", 0.4229, 0.3523, 0.9551], ["Hf", 0.9167, 0.0924, 0.0986], ["O", 0.7076, 0.647, 0.46], ["O", 0.6412, 0.8612, 0.8905], ["O", 0.3976, 0.1427, 0.2016], ["Hf", 0.7269, 0.6087, 0.6379], ["O", 0.3715, 0.8209, 0.8348], ["O", 0.7743, 0.7784, 0.2348], ["N", 0.0289, 0.0287, 0.5045], ["Hf", 0.3985, 0.2499, 0.3569], ["O", 0.0147, 0.6949, 0.8581], ["Hf", 0.3973, 0.7021, 0.7111], ["Hf", 0.2135, 0.1775, 0.7903], ["Hf", 0.947, 0.3854, 0.6563], ["O", 0.8048, 0.7136, 0.0024], ["O", 0.0761, 0.5021, 0.3288], ["O", 0.8717, 0.47, 0.0332], ["O", 0.1767, 0.0253, 0.8718], ["O", 0.4747, 0.1258, 0.462], ["O", 0.9363, 0.1873, 0.9305], ["O", 0.1102, 0.3689, 0.1582], ["O", 0.5959, 0.4679, 0.6523], ["Hf", 0.7297, 0.8631, 0.0487], ["O", 0.3602, 0.5762, 0.5568], ["O", 0.7176, 0.5453, 0.8227], ["Ta", 0.3782, 0.7866, 0.4094], ["Hf", 0.5047, 0.2293, 0.0632], ["O", 0.7959, 0.4384, 0.5489], ["O", 0.5615, 0.8336, 0.4141], ["N", 0.1007, 0.9087, 0.2811], ["Hf", 0.2811, 0.4532, 0.8879], ["Hf", 0.9654, 0.7905, 0.2236], ["O", 0.294, 0.5236, 0.2754], ["Hf", 0.4587, 0.5285, 0.1778], ["O", 0.4656, 0.6694, 0.3056], ["N", 0.5657, 0.9723, 0.6251], ["Hf", 0.0812, 0.8524, 0.463], ["O", 0.3013, 0.947, 0.0991], ["O", 0.7961, 0.7722, 0.6845], ["O", 0.7235, 0.1852, 0.473], ["O", 0.8274, 0.4361, 0.2974], ["Ta", 0.6129, 0.9974, 0.4564], ["Hf", 0.2099, 0.5301, 0.4469], ["O", 0.1047, 0.7816, 0.6294], ["O", 0.4499, 0.3566, 0.2132], ["N", 0.3549, 0.9245, 0.3193], ["O", 0.1242, 0.5049, 0.9838], ["O", 0.2694, 0.1184, 0.6134], ["Ta", 0.8734, 0.0849, 0.4421], ["O", 0.9667, 0.4177, 0.83], ["O", 0.4359, 0.5298, 0.7976], ["Ta", 0.6769, 0.879, 0.7298], ["Hf", 0.8736, 0.5907, 0.8986], ["O", 0.2166, 0.7165, 0.412], ["O", 0.9541, 0.7606, 0.4004], ["O", 0.0911, 0.5053, 0.586], ["O", 0.3246, 0.5544, 0.0563], ["N", 0.7749, 0.9541, 0.4729], ["O", 0.5416, 0.259, 0.6706], ["O", 0.2226, 0.1579, 0.3507], ["O", 0.3016, 0.3498, 0.7299], ["Hf", 0.0156, 0.3448, 0.9927], ["O", 0.5683, 0.8299, 0.1422], ["Hf", 0.4187, 0.4161, 0.6129], ["Hf", 0.7757, 0.161, 0.8533], ["O", 0.9102, 0.9102, 0.1011], ["Hf", 0.1331, 0.1749, 0.5136], ["N", 0.388, 0.1153, 0.8243], ["Hf", 0.7379, 0.4175, 0.1462], ["O", 0.575, 0.7187, 0.6845], ["O", 0.6547, 0.2638, 0.1461], ["O", 0.2909, 0.3575, 0.4719], ["Ta", 0.2057, 0.0258, 0.2251], ["O", 0.071, 0.6671, 0.1543], ["O", 0.0983, 0.1047, 0.1225], ["Ta", 0.4752, 0.9679, 0.1858], ["O", 0.906, 0.2767, 0.1407], ["O", 0.7615, 0.049, 0.0057], ["O", 0.9074, 0.5753, 0.6914], ["O", 0.5007, 0.0437, 0.0306], ["O", 0.772, 0.0189, 0.7535], ["O", 0.6389, 0.267, 0.9075], ["O", 0.9773, 0.2668, 0.4527], ["Hf", 0.337, 0.9707, 0.919], ["O", 0.639, 0.5561, 0.2353], ["O", 0.1784, 0.2964, 0.921], ["Hf", 0.9763, 0.3548, 0.2943], ["O", 0.8846, 0.0879, 0.2793], ["O", 0.5306, 0.3564, 0.4603], ["O", 0.5991, 0.0295, 0.2798], ["Ta", 0.6494, 0.7048, 0.3205], ["O", 0.366, 0.8208, 0.5725], ["O", 0.5926, 0.4889, 0.0361], ["Ta", 0.0746, 0.6452, 0.7126], ["O", 0.074, 0.2505, 0.6711]]}, "structure_after_r2scan": {"lattice_angstrom": [[11.142, -0.038, 0.127], [-0.038, 11.054, 0.062], [0.127, 0.062, 11.279]], "sites_fractional": [["Hf", 0.4462, 0.0938, 0.6526], ["Ta", 0.1664, 0.5302, 0.1532], ["Hf", 0.5767, 0.4358, 0.8694], ["O", 0.7949, 0.2723, 0.6975], ["Ta", 0.6719, 0.3209, 0.5651], ["O", 0.2297, 0.5994, 0.7703], ["O", 0.4225, 0.3496, 0.957], ["Hf", 0.9179, 0.1019, 0.0976], ["O", 0.7019, 0.6468, 0.4621], ["O", 0.6335, 0.8684, 0.8958], ["O", 0.3926, 0.1408, 0.2043], ["Hf", 0.727, 0.6088, 0.6368], ["O", 0.3681, 0.8191, 0.8329], ["O", 0.7747, 0.7598, 0.23], ["N", 0.0265, 0.03, 0.5113], ["Hf", 0.3993, 0.2463, 0.3584], ["O", 0.0169, 0.6967, 0.8518], ["Hf", 0.3948, 0.7007, 0.7103], ["Hf", 0.2133, 0.1756, 0.7925], ["Hf", 0.9486, 0.3848, 0.6497], ["O", 0.8084, 0.7299, 0.9898], ["O", 0.0783, 0.4868, 0.3319], ["O", 0.8686, 0.4829, 0.0265], ["O", 0.176, 0.0237, 0.8799], ["O", 0.4734, 0.1187, 0.4599], ["O", 0.9395, 0.1898, 0.9265], ["O", 0.1017, 0.368, 0.1527], ["O", 0.5953, 0.4638, 0.6514], ["Hf", 0.7274, 0.8686, 0.0519], ["O", 0.3622, 0.5752, 0.5555], ["O", 0.714, 0.5478, 0.8193], ["Ta", 0.379, 0.7863, 0.4136], ["Hf", 0.5059, 0.23, 0.0666], ["O", 0.7954, 0.4393, 0.547], ["O", 0.5609, 0.8351, 0.4085], ["N", 0.096, 0.9123, 0.2851], ["Hf", 0.2823, 0.4538, 0.8903], ["Hf", 0.9621, 0.7895, 0.2324], ["O", 0.2926, 0.5208, 0.2733], ["Hf", 0.4578, 0.5279, 0.1784], ["O", 0.4633, 0.6656, 0.3091], ["N", 0.5797, 0.9701, 0.6169], ["Hf", 0.0815, 0.8527, 0.464], ["O", 0.2992, 0.9465, 0.1027], ["O", 0.7959, 0.7721, 0.6913], ["O", 0.7221, 0.174, 0.4821], ["O", 0.829, 0.4282, 0.2955], ["Ta", 0.6219, 0.9997, 0.4483], ["Hf", 0.2097, 0.5263, 0.4435], ["O", 0.1097, 0.7792, 0.6274], ["O", 0.4497, 0.3547, 0.2149], ["N", 0.3495, 0.9222, 0.3201], ["O", 0.126, 0.5108, 0.9842], ["O", 0.2681, 0.1156, 0.6149], ["Ta", 0.8791, 0.0902, 0.4426], ["O", 0.9719, 0.4272, 0.8226], ["O", 0.4379, 0.5317, 0.8], ["Ta", 0.6741, 0.8769, 0.7357], ["Hf", 0.869, 0.5999, 0.8908], ["O", 0.2172, 0.7142, 0.4145], ["O", 0.9567, 0.7549, 0.4057], ["O", 0.0961, 0.5009, 0.5864], ["O", 0.3252, 0.5518, 0.0574], ["N", 0.7856, 0.9521, 0.4298], ["O", 0.5374, 0.2511, 0.6664], ["O", 0.218, 0.1596, 0.3525], ["O", 0.3048, 0.3483, 0.733], ["Hf", 0.0127, 0.3547, 0.9847], ["O", 0.5676, 0.8278, 0.146], ["Hf", 0.4184, 0.4126, 0.6111], ["Hf", 0.7792, 0.1603, 0.852], ["O", 0.897, 0.9227, 0.1274], ["Hf", 0.1334, 0.1782, 0.5204], ["N", 0.3886, 0.1085, 0.8202], ["Hf", 0.7408, 0.4171, 0.145], ["O", 0.5743, 0.7192, 0.6866], ["O", 0.6549, 0.2619, 0.1471], ["O", 0.2925, 0.3531, 0.4745], ["Ta", 0.2035, 0.0303, 0.2254], ["O", 0.0705, 0.6673, 0.1621], ["O", 0.099, 0.1055, 0.1198], ["Ta", 0.4709, 0.9656, 0.1879], ["O", 0.896, 0.2862, 0.1255], ["O", 0.7649, 0.0512, 0.0045], ["O", 0.9075, 0.578, 0.6828], ["O", 0.4982, 0.0448, 0.0332], ["O", 0.774, 0.0175, 0.7532], ["O", 0.6417, 0.2672, 0.9082], ["O", 0.979, 0.2778, 0.4692], ["Hf", 0.3355, 0.9671, 0.9215], ["O", 0.6359, 0.5475, 0.2399], ["O", 0.1772, 0.2979, 0.9205], ["Hf", 0.9727, 0.3386, 0.2919], ["O", 0.916, 0.1387, 0.2862], ["O", 0.5345, 0.3518, 0.4592], ["O", 0.5952, 0.034, 0.2753], ["Ta", 0.6459, 0.699, 0.3215], ["O", 0.366, 0.8256, 0.5744], ["O", 0.5928, 0.4883, 0.0375], ["Ta", 0.0769, 0.6409, 0.7099], ["O", 0.0743, 0.2473, 0.6785]]}, "run_times": ["r²SCAN and HSE06 on the channel's crystal in our DFT code (4 atoms): 11 s on 16 vCPUs (Intel Xeon).", "melt, quench and vibrations of the glass with PET-MAD, 6 runs (101 atoms): 1,751 to 3,455 s each on 4 vCPUs (AMD EPYC).", "r²SCAN relaxation of the glass in our DFT code, 6 runs (101 atoms): 184 to 347 s each on 16 vCPUs (Intel Xeon).", "levels of the glass in our DFT code, once with HSE06 and twice with dielectric-dependent PBE0, 6 runs (101 atoms): 477 to 1,176 s each on 16 vCPUs (Intel Xeon).", "melt and quench of the insulator on the channel with PET-MAD, 10 runs (280 atoms): 1,127 to 1,305 s each on 16 vCPUs (AMD EPYC).", "r²SCAN relaxation of the stack in our DFT code, 10 runs (370 atoms): 447 to 1,596 s each on 16 vCPUs (Intel Xeon)."]}